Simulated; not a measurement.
{"formula": "Nb2RhZn", "space_group": "Pmmm", "property": "relaxed structure and formation energy", "method": {"name": "r²SCAN", "program": "dft", "known_error": "On alloys and other crystals with few anions or none in our tests, it missed measured formation enthalpies by 0.05 eV per atom and volumes by 1.5% on average. Its competing phases and elements may have used any of our builds. Put on one zero, their energies agreed within 0.13 meV per atom in nine of ten, but about one magnetic run in fifty ended in another state."}, "notes": ["A learned potential took the relaxation's first steps, and DFT finished it. No distortion of lower symmetry was looked for, except any that an order of spins or orbitals brings, so the crystal may be unstable against one.", "The hull is built from a list of measured and predicted phases of these elements, in the same method. Most of those were relaxed by a learned potential and then loosely by DFT, which in a few left the potential's cell as it was.", "In our tests the cohesive energies of 22 transition metals missed by 0.4 eV per atom on average, and a compound carries its elements' errors in proportion.", "The states at the Fermi level are averaged over about 0.1 eV.", "The formation energy is relative to bcc Nb, fcc Rh and hcp Zn.", "Our list of phases has no other structure of this formula, so none was compared."], "structure": {"cell": {"a": 2.832, "b": 4.034, "c": 5.485}, "sites": [["Nb", "2q", 0, 0, 0.2449], ["Rh", "1f", 0.5, 0.5, 0], ["Zn", "1h", 0.5, 0.5, 0.5]], "relaxed_in": "r²SCAN", "before_relaxation": {"source": "a calculated one from the Alexandria database", "space_group": "Pmmm", "cell": {"a": 2.852, "b": 4.081, "c": 5.521}, "sites": [["Nb", "2q", 0, 0, 0.2458], ["Rh", "1f", 0.5, 0.5, 0], ["Zn", "1h", 0.5, 0.5, 0.5]]}}, "values": {"formation_energy_eV_per_atom": -0.302, "energy_above_hull_meV_per_atom": 67, "cohesive_energy_eV_per_atom": 5.25, "band_gap_eV": 0.0, "states_at_fermi_level_per_eV_per_atom": 0.57, "unenhanced_sommerfeld_coefficient_mJ_per_K2_per_mol_of_atoms": 1.34, "density_g_per_cm3": 9.38, "volume_Å3_per_atom": 15.67, "magnetic_order": "none", "dimensions_of_bonding": 3, "is_polar": false, "nearest_neighbours_Å": {"Nb–Nb": 2.69, "Rh–Zn": 2.74}, "neighbours": {"Nb": "4 Nb (1 at 2.69, 1 at 2.80 and 2 at 2.83 Å), 4 Rh at 2.81 Å and 4 Zn at 2.83 Å [cuboctahedron]", "Rh": "2 Zn at 2.74 Å, 8 Nb at 2.81 Å and 2 Rh at 2.83 Å [cuboctahedron]", "Zn": "2 Rh at 2.74 Å, 2 Zn at 2.83 Å and 8 Nb at 2.83 Å [cuboctahedron]"}, "lowest_mixture_of_other_formulas": [{"formula": "Nb3Rh", "space_group": "Pm-3n", "share_of_atoms": 0.455, "formation_energy_eV_per_atom": -0.315, "structure_is_from": "the Materials Project"}, {"formula": "NbZn2", "space_group": "P6_3/mmc", "share_of_atoms": 0.273, "formation_energy_eV_per_atom": -0.232, "structure_is_from": "the Materials Project"}, {"formula": "NbRh2Zn", "space_group": "I4/mmm", "share_of_atoms": 0.273, "formation_energy_eV_per_atom": -0.595, "structure_is_from": "OQMD"}], "energy_above_that_mixture_meV_per_atom": 67}, "notes_on_the_results": {"notes": ["No lower state came from starting with parallel or opposed spins."]}, "run_times": {"relaxation_and_ground_state": ["The learned potential PET-MAD, first guess at the structure, which DFT may not use (4 atoms): 16 s on 4 vCPUs (AMD EPYC).", "r²SCAN single point, 12 runs: from 6 s (4 atoms, 500 k-points, light settings) to 15 s (8 atoms, 7×7×7 k-mesh, spin-polarised, light settings) on 4 vCPUs (AMD EPYC), summing to 2.1 min.", "r²SCAN relaxation (4 atoms, 600 k-points, 6 steps): 15 s on 4 vCPUs (AMD EPYC).", "r²SCAN relaxation (4 atoms, 3,264 k-points, 6 steps): 16 s on 16 vCPUs (AMD EPYC).", "r²SCAN single point with band energies (4 atoms, 700 k-points, bands at 550 k-points): 13 s on 4 vCPUs (AMD EPYC).", "Together these used 16 vCPU-minutes."]}}